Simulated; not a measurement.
{"formula": "YAgZnF6", "space_group": "P-31c", "property": "elastic stiffness", "method": {"name": "r²SCAN, from the stresses under strains of about 1% with the atoms relaxed, at 0 K", "program": "dft", "known_error": "In our tests of r²SCAN on semiconductors and insulators without moments, the bulk modulus was typically 6% from the measured one (167 crystals), and the shear modulus 4%, mostly too high (57)."}, "notes": ["The constants are the independent ones, in Voigt's notation, with x along a and y in the plane of a and b.", "The first three moduli are a polycrystal's, as Hill's means of Reuss's and Voigt's bounds, and they give the sound speeds and the Debye temperature. The hydrostatic bulk modulus is a single crystal's, in the limit of zero pressure. The minimum conductivity is Cahill's estimate of what vibrations alone would carry in the same solid fully disordered, at high temperature, and isn't the crystal's.", "An elastically stable crystal can still have unstable vibrations.", "The remaining notes are on the crystal's structure and ground state.", "r²SCAN puts Cu's and Ag's filled d levels too high, so such a compound's gap is typically 1 to 2 eV too narrow, and can close."], "caution": "Some of these results are doubtful; see the notes after them.", "structure": {"cell": {"a": 5.696, "c": 9.61}, "sites": [["Ag", "2b", 0, 0, 0], ["Y", "2c", "1/3", "2/3", 0.25], ["Zn", "2d", "2/3", "1/3", 0.25], ["F", "12i", 0.0195, 0.3768, 0.637]], "relaxed_in": "r²SCAN", "starting_structure": "a calculated one from the Alexandria database"}, "values": {"bulk_modulus_GPa": 48.5, "shear_modulus_GPa": 13.3, "young_modulus_GPa": 36.6, "poisson_ratio": 0.37, "elastically_stable": true, "elastic_constants_GPa": {"C11": 104, "C12": 70.8, "C13": 37.5, "C33": 37.4, "C44": 11.8, "C15": 4.0}, "density_g_per_cm3": 4.63, "hydrostatic_bulk_modulus_GPa": 37.4, "bulk_modulus_bounds_GPa": [37.4, 59.6], "shear_modulus_bounds_GPa": [12.1, 14.6], "universal_anisotropy_index": 1.6, "bulk_over_shear_modulus": 3.64, "young_moduli_along_x_y_z_GPa": [46.2, 46.2, 21.3], "linear_compressibilities_along_x_y_z_per_TPa": [-0.03, -0.03, 26.8], "longitudinal_sound_speed_km_per_s": 3.78, "transverse_sound_speed_km_per_s": 1.7, "mean_sound_speed_km_per_s": 1.91, "debye_temperature_K": 231, "minimum_lattice_thermal_conductivity_W_per_m_K": 0.66}, "ground_state": {"method": "r²SCAN", "program": "dft", "energy_above_hull_meV_per_atom": 118, "magnetic_order": "none"}, "notes_on_the_results": {"notes": ["The crystal is so anisotropic that its polycrystal's bulk modulus, and what follows from that, is only a rough guide."]}, "run_times": {"this_property": ["r²SCAN relaxation in a fixed cell for the elastic constants, 5 runs (18 atoms, 75 k-points): from 5 s (1 step) to 13 s (4 steps) on 16 vCPUs (AMD EPYC), summing to 54 s."]}}